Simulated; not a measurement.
{"material": "amorphous SiO₂/largely crystalline HfO₂ with an oxide layer of 75% Zr and 25% Pm", "family": "dipole layers between amorphous silica and largely crystalline hafnia", "design": {"dopant": "Zr", "codopant": "Pm", "share": 25}, "added_cations_1e14_per_cm2": {"Pm": 1.81, "Zr": 5.44}, "method": "Learned potentials made this structure. NEP89 quenched the two films, and PET-MAD relaxed them, and then, with every mass set to 25 u, melted the middle of the stack at 5000 K, held it at 3200 K for 4.5 ps, cooled it to 1400 K in 9 ps and then to 100 K, and relaxed it. r²SCAN in our DFT code at 500 eV (PAW, Γ point, dipole correction) then relaxed it for up to 12 steps, towards 0.12 eV/Å. Atoms tagged 0 stayed where the potentials put them, and those tagged 2 moved as one body. The undoped stacks' and crystalline oxides' values were calculated beforehand in our DFT code, with the same PAW files. A threshold shift is the vacuum step of a blank, which is the same stack with a layer of HfO₂, less this stack's. The learned potential is poor for open 4f shells, so it melted La in place of Pm, and only the DFT relaxation tells the two apart. There Pm is trivalent, with its 4f electrons held in the core, so their levels are left out of the gap.", "check_against_measurements": "This method missed its check: for six elements, differences between mean shifts were 0.32 V off, where 0.25 was allowed and predicting no change gives 0.44. That supports a large change's direction, and not its size. The other quantities are unchecked. No measured shift was compared for Pm. No measured shift was compared for Zr.", "limits": "There is no silicon channel, gate metal or fixed charge, and the layer was put at the interface by hand. The potentials have no explicit long-range electrostatics. PET-MAD's energies favour large dipoles more than r²SCAN's do, so it probably exaggerates differences between layers. The slab's free faces can set its gap. The melt's height is fixed by an assumed volume for each oxide, which the added thickness mostly repeats.", "note": "This is one small glass. Its step scatters from glass to glass by 0.6 to 1.2 V, depending on the layer, so only the mean of many is a prediction. A state's shares are as our DFT code divides it among the atoms, and another division would give other shares.", "caution": "Some of these results are doubtful; see the notes after them.", "zero_of_the_shifts": "The blank only adds HfO₂ to HfO₂, which should shift nothing, yet its vacuum step lies 0.26 ± 0.05 V from that of the stack with no layer, for an unknown cause. So the zero of these shifts is unsure by about that much, and those from the blank were mostly more negative than the measured ones. This layer's mean shift is negative from the blank and positive from the stack with no layer, so the calculation doesn't show which way it moves a threshold.", "threshold_shift_of_all_cells_V": {"mean": -0.224, "standard_error": 0.069, "cells": 126, "mean_from_the_stack_with_no_layer": 0.037}, "r2SCAN": {"vacuum_step_hafnia_less_silica_eV": -1.074, "slab_gap_eV": 4.142, "highest_filled_state_shares": {"O": 0.96, "Si": 0.0, "Hf": 0.04, "Zr": 0.0, "Pm": 0.0}, "lowest_empty_state_shares": {"O": 0.36, "Si": 0.0, "Hf": 0.06, "Zr": 0.52, "Pm": 0.06}, "threshold_shift_V": -0.571, "largest_force_left_eV_per_angstrom": 0.115, "dopants": {"Pm": {"effective_coordination_number": 5.03, "oxygen_bond_angstrom": 2.365, "share_of_its_oxygens_on_Si": 0.27, "share_of_its_oxygens_on_Hf": 0.64}, "Zr": {"effective_coordination_number": 4.91, "oxygen_bond_angstrom": 2.061, "share_of_its_oxygens_on_Si": 0.43, "share_of_its_oxygens_on_Hf": 0.48}}, "Si_O_Si_bridges": 42, "oxygens_on_one_Si": 12, "O_O_bonds": 0}, "structure_from_the_learned_potentials": {"cell_angstrom": [10.5, 10.5, 29.0], "elements": "O O O O O O Si Si Si O O O Si O Si Si Si Si O O O O O Si O O O Si O O Si O O O Si O O O Si O O Si O O O O O Si Si O Si O O O O O Si O O Si O Si O Si Si Si O O Si O O O O Hf Hf O Hf Hf O O Hf O O O Hf O O O O O O O Hf O Hf O O O O O Hf Hf O O O Hf Hf Hf O Hf O Hf O O O Hf O Hf O O O O O Hf O O O O O Hf O O Hf O Hf O O O Hf O O Hf Hf O O Zr O Zr O O Zr Pm O Zr O Zr Pm O O O O O O Zr O O O", "tags": "11001100000011010001100001110101101101101100000100001011100001010101011112222112122221212122212121222122211211112112121221211112221211111111221211111111111111111111111", "positions_angstrom": [[9.399, 6.094, 12.847], [3.306, 5.108, 10.366], [2.245, 6.961, 5.878], [9.739, 0.756, 5.091], [1.634, 1.16, 10.968], [6.092, 10.218, 10.427], [4.377, 3.445, 6.659], [8.325, 4.834, 6.44], [2.793, 5.748, 6.806], [3.972, 4.904, 6.027], [1.731, 2.239, 8.729], [9.006, 8.667, 5.419], [3.747, 8.551, 11.948], [5.062, 9.217, 12.59], [6.05, 4.673, 8.667], [8.336, 2.043, 13.172], [5.438, 9.182, 6.495], [8.047, 7.608, 6.216], [8.058, 1.578, 6.862], [3.797, 2.593, 10.603], [4.114, 7.414, 10.848], [2.16, 9.079, 7.628], [0.265, 2.458, 6.668], [9.608, 6.411, 8.45], [4.755, 3.789, 8.219], [6.744, 3.841, 9.876], [2.805, 8.356, 13.3], [1.305, 10.054, 11.029], [3.973, 8.956, 5.82], [7.238, 5.764, 11.506], [6.451, 1.424, 6.74], [7.728, 3.257, 12.254], [5.904, 6.54, 16.306], [10.213, 9.863, 7.298], [8.667, 6.524, 11.444], [2.483, 3.76, 12.488], [1.187, 9.284, 5.221], [5.578, 6.092, 9.242], [1.732, 9.55, 13.692], [9.506, 5.06, 7.552], [9.432, 6.11, 10.047], [3.676, 3.966, 11.444], [5.422, 9.258, 8.139], [1.712, 4.614, 7.278], [3.032, 2.526, 6.545], [6.487, 8.022, 6.089], [5.645, 2.652, 6.028], [4.02, 6.355, 9.612], [9.346, 2.083, 6.002], [3.34, 6.514, 8.119], [2.411, 8.58, 6.092], [6.914, 4.845, 7.286], [7.004, 8.935, 18.067], [8.411, 7.38, 7.825], [0.495, 9.534, 9.748], [7.587, 2.043, 14.628], [2.757, 1.644, 9.829], [0.404, 7.352, 8.222], [8.251, 6.157, 5.502], [1.647, 2.975, 7.3], [6.047, 0.08, 5.936], [8.832, 5.67, 14.348], [5.942, 1.275, 8.272], [6.744, 4.237, 11.451], [10.173, 9.781, 5.677], [5.28, 0.06, 9.1], [8.738, 3.546, 5.518], [3.702, 0.496, 9.217], [0.667, 8.96, 8.242], [5.199, 4.234, 12.102], [0.632, 9.697, 12.458], [2.782, 9.438, 11.02], [1.967, 9.256, 20.292], [1.943, 4.349, 22.376], [8.94, 4.342, 22.383], [0.191, 0.207, 22.085], [0.196, 6.932, 23.478], [7.133, 7.865, 19.835], [5.442, 9.295, 20.135], [7.194, 5.458, 22.098], [8.764, 10.347, 18.278], [7.194, 0.209, 22.092], [5.445, 5.788, 23.909], [0.175, 2.929, 21.894], [3.692, 1.679, 23.478], [7.382, 6.474, 18.365], [1.941, 0.539, 23.895], [5.186, 4.008, 19.796], [5.44, 2.977, 23.862], [0.465, 9.277, 18.144], [1.951, 8.232, 23.841], [3.71, 8.181, 21.889], [0.187, 1.68, 23.477], [1.89, 4.143, 20.228], [3.701, 6.934, 23.477], [9.12, 4.056, 20.282], [8.947, 8.229, 23.855], [5.085, 4.03, 16.659], [1.947, 5.792, 23.901], [1.934, 2.979, 23.844], [5.446, 9.594, 22.373], [0.239, 7.996, 19.814], [8.943, 0.534, 23.902], [3.695, 0.209, 22.083], [5.451, 8.23, 23.852], [8.994, 5.348, 18.792], [5.435, 10.376, 17.994], [5.446, 4.343, 22.385], [4.832, 1.091, 16.476], [3.537, 2.858, 19.779], [1.731, 3.019, 15.218], [5.798, 5.159, 18.216], [5.437, 0.534, 23.9], [2.894, 3.691, 17.959], [1.947, 6.79, 19.705], [7.19, 1.68, 23.485], [8.951, 9.309, 16.53], [8.942, 9.593, 22.376], [2.193, 1.055, 16.949], [8.949, 5.787, 23.906], [3.7, 2.93, 21.896], [9.018, 6.873, 20.209], [3.698, 5.456, 22.093], [3.395, 2.557, 16.311], [9.955, 2.13, 13.328], [5.472, 6.699, 19.943], [4.119, 1.072, 19.036], [8.933, 2.977, 23.86], [7.188, 2.927, 21.9], [1.944, 9.598, 22.369], [8.93, 9.42, 20.078], [0.192, 5.455, 22.092], [2.176, 0.062, 18.587], [1.779, 1.558, 19.883], [0.23, 2.865, 19.757], [9.868, 1.517, 18.474], [7.144, 9.075, 14.168], [1.033, 9.089, 15.047], [3.809, 7.83, 19.79], [3.901, 6.284, 18.026], [0.19, 8.18, 21.892], [7.198, 6.934, 23.484], [1.854, 5.505, 18.145], [7.2, 8.178, 21.894], [7.244, 5.296, 14.284], [7.213, 8.193, 15.926], [8.363, 8.1, 11.406], [7.058, 9.429, 12.013], [3.979, 6.066, 14.684], [0.154, 4.174, 18.122], [0.104, 8.008, 16.396], [5.513, 0.621, 14.432], [7.694, 4.146, 17.741], [5.368, 4.695, 14.781], [7.824, 0.675, 12.466], [3.996, 7.346, 16.211], [9.024, 2.846, 16.406], [2.444, 0.522, 13.788], [4.468, 2.825, 14.49], [9.662, 4.517, 15.062], [8.996, 7.01, 15.365], [1.904, 6.841, 16.542], [7.176, 0.948, 17.907], [1.472, 2.344, 13.47], [10.419, 6.71, 18.093], [3.611, 9.031, 18.127], [5.259, 9.074, 16.076]]}, "structure_after_r2SCAN": {"cell_angstrom": [10.5, 10.5, 29.0], "elements": "O O O O O O Si Si Si O O O Si O Si Si Si Si O O O O O Si O O O Si O O Si O O O Si O O O Si O O Si O O O O O Si Si O Si O O O O O Si O O Si O Si O Si Si Si O O Si O O O O Hf Hf O Hf Hf O O Hf O O O Hf O O O O O O O Hf O Hf O O O O O Hf Hf O O O Hf Hf Hf O Hf O Hf O O O Hf O Hf O O O O O Hf O O O O O Hf O O Hf O Hf O O O Hf O O Hf Hf O O Zr O Zr O O Zr Pm O Zr O Zr Pm O O O O O O Zr O O O", "tags": "11001100000011010001100001110101101101101100000100001011100001010101011112222112122221212122212121222122211211112112121221211112221211111111221211111111111111111111111", "positions_angstrom": [[9.339, 5.903, 12.809], [3.289, 5.103, 10.304], [2.245, 6.961, 5.878], [9.739, 0.756, 5.091], [1.648, 1.126, 10.96], [6.081, 10.185, 10.398], [4.377, 3.445, 6.659], [8.325, 4.834, 6.44], [2.793, 5.748, 6.806], [3.972, 4.904, 6.027], [1.731, 2.239, 8.729], [9.006, 8.667, 5.419], [3.702, 8.546, 11.922], [4.971, 9.313, 12.531], [6.05, 4.673, 8.667], [8.248, 1.964, 13.099], [5.438, 9.182, 6.495], [8.047, 7.608, 6.216], [8.058, 1.578, 6.862], [3.802, 2.573, 10.588], [4.146, 7.387, 10.871], [2.16, 9.079, 7.628], [0.265, 2.458, 6.668], [9.608, 6.411, 8.45], [4.755, 3.789, 8.219], [6.718, 3.816, 9.865], [2.77, 8.357, 13.288], [1.264, 10.029, 11.004], [3.973, 8.956, 5.82], [7.195, 5.751, 11.44], [6.451, 1.424, 6.74], [7.629, 3.209, 12.234], [5.64, 6.431, 16.089], [10.213, 9.863, 7.298], [8.657, 6.45, 11.427], [2.368, 3.772, 12.36], [1.187, 9.284, 5.221], [5.582, 6.098, 9.229], [1.68, 9.549, 13.666], [9.506, 5.06, 7.552], [9.437, 6.066, 10.032], [3.615, 3.962, 11.392], [5.422, 9.258, 8.139], [1.712, 4.614, 7.278], [3.032, 2.526, 6.545], [6.487, 8.022, 6.089], [5.645, 2.652, 6.028], [4.026, 6.359, 9.603], [9.346, 2.083, 6.002], [3.34, 6.514, 8.119], [2.411, 8.58, 6.092], [6.914, 4.845, 7.286], [6.802, 8.859, 17.854], [8.411, 7.38, 7.825], [0.433, 9.559, 9.724], [7.452, 1.886, 14.531], [2.759, 1.626, 9.816], [0.404, 7.352, 8.222], [8.251, 6.157, 5.502], [1.647, 2.975, 7.3], [6.047, 0.08, 5.936], [8.653, 5.487, 14.268], [5.942, 1.275, 8.272], [6.69, 4.227, 11.435], [10.173, 9.781, 5.677], [5.275, 0.057, 9.09], [8.738, 3.546, 5.518], [3.692, 0.472, 9.213], [0.667, 8.96, 8.242], [5.13, 4.259, 12.062], [0.588, 9.678, 12.427], [2.696, 9.326, 10.942], [1.758, 9.128, 20.041], [1.712, 4.216, 22.131], [8.709, 4.209, 22.137], [-0.04, 0.074, 21.84], [-0.035, 6.799, 23.232], [6.907, 7.759, 19.601], [5.215, 9.175, 19.891], [6.963, 5.324, 21.852], [8.575, 10.2, 18.036], [6.963, 0.075, 21.846], [5.214, 5.655, 23.664], [-0.056, 2.796, 21.648], [3.461, 1.546, 23.232], [7.168, 6.412, 18.089], [1.71, 0.406, 23.649], [4.935, 3.919, 19.591], [5.208, 2.844, 23.617], [0.237, 9.184, 17.93], [1.72, 8.099, 23.596], [3.479, 8.048, 21.644], [-0.044, 1.547, 23.231], [1.653, 4.023, 19.986], [3.47, 6.801, 23.232], [8.893, 3.944, 20.039], [8.715, 8.096, 23.609], [4.839, 3.949, 16.449], [1.716, 5.659, 23.655], [1.703, 2.846, 23.598], [5.215, 9.461, 22.128], [0.028, 7.877, 19.583], [8.711, 0.401, 23.657], [3.464, 0.075, 21.838], [5.22, 8.097, 23.607], [8.763, 5.255, 18.565], [5.231, 10.28, 17.742], [5.214, 4.21, 22.14], [4.633, 0.962, 16.251], [3.309, 2.743, 19.545], [1.655, 3.06, 15.007], [5.549, 5.09, 18.017], [5.206, 0.401, 23.655], [2.675, 3.576, 17.74], [1.721, 6.667, 19.468], [6.959, 1.547, 23.239], [8.759, 9.161, 16.31], [8.71, 9.46, 22.13], [1.975, 0.982, 16.721], [8.718, 5.654, 23.661], [3.469, 2.796, 21.651], [8.789, 6.75, 19.977], [3.467, 5.323, 21.847], [3.238, 2.454, 16.096], [9.864, 2.045, 13.185], [5.248, 6.592, 19.682], [3.918, 0.972, 18.789], [8.702, 2.844, 23.615], [6.957, 2.794, 21.654], [1.713, 9.465, 22.124], [8.703, 9.299, 19.847], [-0.039, 5.322, 21.846], [1.962, -0.034, 18.331], [1.555, 1.445, 19.63], [0.005, 2.757, 19.518], [9.618, 1.408, 18.23], [7.036, 8.968, 14.028], [0.962, 9.058, 14.993], [3.564, 7.724, 19.533], [3.647, 6.199, 17.79], [-0.041, 8.046, 21.646], [6.967, 6.801, 23.239], [1.631, 5.375, 17.905], [6.969, 8.045, 21.649], [7.044, 5.259, 14.112], [7.005, 8.053, 15.772], [8.403, 8.033, 11.423], [7.032, 9.344, 11.962], [3.761, 5.976, 14.433], [-0.101, 4.058, 17.895], [-0.082, 7.887, 16.188], [5.406, 0.56, 14.258], [7.376, 4.041, 17.625], [5.172, 4.628, 14.571], [7.739, 0.609, 12.372], [3.749, 7.264, 15.944], [8.577, 2.669, 16.414], [2.392, 0.515, 13.741], [4.374, 2.701, 14.271], [9.327, 4.264, 15.015], [8.825, 6.843, 15.244], [1.68, 6.693, 16.294], [7.024, 0.842, 17.54], [1.37, 2.315, 13.309], [10.21, 6.611, 17.875], [3.4, 8.937, 17.866], [5.087, 8.975, 15.847]]}, "notes_on_the_results": {"known_limit": "Where our DFT code holds a lanthanide's 4f shell in the core, it uses pslibrary's PAW files with an added f projector. That projector was set by agreement with VASP, so a repeat in VASP isn't wholly independent. "}, "run_times": ["melt and quench of 2 cells with the learned potential PET-MAD, 64 runs (167 atoms): 2,367 to 5,759 s each on 4 vCPUs (AMD EPYC, Intel Xeon).", "r²SCAN relaxation in our DFT code, 127 runs (167 atoms): 127 to 958 s each on 16 vCPUs (AMD EPYC, Intel Xeon).", "HSE06 single point in our DFT code, 4 runs (167 atoms): 510 to 1,216 s each on 16 vCPUs (AMD EPYC, Intel Xeon)."]}